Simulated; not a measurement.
{"formula": "TlYSiS4", "space_group": "P2_12_12_1", "property": "relaxed structure and formation energy", "method": {"name": "r²SCAN+rVV10", "program": "our DFT code"}, "notes": ["A learned potential took the relaxation's first steps, and DFT finished it. No distortion of lower symmetry was looked for, except any that an order of spins or orbitals brings, so the crystal may be unstable against one.", "The values with spin–orbit coupling rest on a further run, with no atom moved. All the others leave it out. In our tests on six compounds, our DFT code and VASP differed by 0.01 eV per atom on average in the coupling's effect on the formation energy.", "The hull is built from a list of measured and predicted phases of these elements, in the same method. Most of those were relaxed by a learned potential and then loosely by DFT, which in a few left the potential's cell as it was.", "In our tests the cohesive energies of 22 transition metals missed by 0.4 eV per atom on average, and a compound carries its elements' errors in proportion.", "Without spin–orbit coupling, which lowers free atoms of Tl, Pb, Bi and Po, the cohesive energy is too high.", "A label such as S1 counts that element's sites, in the structure's order.", "Our list of phases has no other structure of this formula, so none was compared.", "The gap in r²SCAN+rVV10 is typically 20 to 30% too narrow, by our tests.", "With spin–orbit coupling a gap in r²SCAN+rVV10 is usually too narrow, so it needn't be nearer the real one than the gap without."], "values": {"formation_energy_eV_per_atom": -1.366, "energy_above_hull_meV_per_atom": 0, "cohesive_energy_eV_per_atom": 4.77, "band_gap_eV": 2.97, "gap_is_direct": false, "least_direct_gap_eV": 3.03, "density_g_per_cm3": 4.39, "volume_Å3_per_atom": 24.28, "magnetic_order": "none", "formation_energy_with_spin_orbit_eV_per_atom": -1.341, "band_gap_with_spin_orbit_eV": 2.81, "least_direct_gap_with_spin_orbit_eV": 2.85, "dimensions_of_bonding": 3, "is_polar": false, "nearest_neighbours_Å": {"Si–S": 2.1, "Y–S": 2.77, "Tl–S": 3.16}, "neighbours": {"Tl": "8 S at 3.16 to 3.52 Å [1 more S at 4.20 Å]", "Y": "7 S at 2.77 to 2.94 Å", "Si": "4 S (1 at 2.10, 2 at 2.12 and 1 at 2.13 Å) [SiS₄ tetrahedron, angles 103 to 115°]", "S1": "1 Si at 2.10 Å, 1 Y at 2.78 Å and 3 Tl (1 at 3.24, 1 at 3.32 and 1 at 3.52 Å)", "S2 and S3": "1 Si at 2.12 Å, 2 Y at 2.80 to 2.87 Å and 2 Tl at 3.35 to 3.51 Å", "S4": "1 Si at 2.13 Å, 2 Y at 2.77 and 2.94 Å and 1 Tl at 3.16 Å"}, "shortest_distances_of_other_pairs_Å": {"Y–Si": 3.34, "Tl–Si": 3.81}, "lowest_mixture_of_other_formulas": [{"formula": "Tl2Si2S5", "space_group": "C2/c", "share_of_atoms": 0.643, "formation_energy_eV_per_atom": -0.734, "structure_is_from": "OQMD"}, {"formula": "Y2S3", "space_group": "Pnma", "share_of_atoms": 0.357, "formation_energy_eV_per_atom": -2.427, "structure_is_from": "the Materials Project"}], "energy_above_that_mixture_meV_per_atom": -28}, "structure": {"cell": {"a": 6.33, "b": 6.549, "c": 16.398}, "sites": [["Tl", "4a", 0.0364, -0.0023, 0.0344], ["Y", "4a", 0.2095, 0.9812, 0.7751], ["Si", "4a", 0.2103, 0.4828, 0.1609], ["S", "4a", 0.053, 0.982, 0.4167], ["S", "4a", 0.0673, 0.7531, 0.6388], ["S", "4a", 0.1042, 0.2491, 0.6476], ["S", "4a", 0.11, 0.4314, 0.2832]], "relaxed_in": "r²SCAN+rVV10", "before_relaxation": {"source": "a guess, made by putting other elements into another crystal's structure, and relaxing or resizing it with learned potentials", "space_group": "P2_12_12_1", "cell": {"a": 6.388, "b": 6.59, "c": 16.776}, "sites": [["Tl", "4a", 0.0247, 0.0002, 0.0367], ["Y", "4a", 0.21, 0.9804, 0.7744], ["Si", "4a", 0.2107, 0.4817, 0.1632], ["S", "4a", 0.0513, 0.9797, 0.4127], ["S", "4a", 0.067, 0.7514, 0.6416], ["S", "4a", 0.106, 0.2511, 0.651], ["S", "4a", 0.1076, 0.4284, 0.2824]]}}, "notes_on_the_results": {"notes": ["Through its 8 S, Tl shares faces with 2 Y, edges with 4 Tl, 1 Y and 3 Si, and corners with 2 Tl, 5 Y and 2 Si. Through its 7 S, Y shares faces with 2 Tl, edges with 1 Tl, 2 Y and 3 Si, and corners with 5 Tl, 2 Y and 1 Si. Through its 4 S, Si shares edges with 3 Tl and 3 Y, and corners with 2 Tl and 1 Y.", "The formation energy is relative to hcp Tl, hcp Y (ferromagnetic in r²SCAN+rVV10, unlike the real metal; the moments lower that metal by about 40 meV per Y atom), diamond Si and orthorhombic S₈.", "The Y₂S₃ in the mixture lies 10 meV per atom below a measured form, which is in space group P2_1/m (COD 4030479).", "The relaxed crystal is itself among the listed phases, one built by analogy with a form of CsDySiS₄.", "No moments survive from a start with parallel spins.", "The band gap is indirect, from a point near k = (0, 0.42, 0) to a point near k = (0.08, 0, 0). The least direct gap lies at a point near k = (0.08, 0, 0). Here k is in the reciprocal axes of the conventional cell."], "on_the_method": {"known_error": "On compounds with a large volume per atom in our tests, it missed measured formation enthalpies by 0.06 eV per atom and volumes by 1.7% on average. Its competing phases and elements may have used any of our builds. Put on one zero, their energies agreed within 0.13 meV per atom in nine of ten, but about one magnetic run in fifty ended in another state."}}, "run_times": {"relaxation_and_ground_state": ["The learned potential PET-MAD, first guess at the structure, which DFT may not use (28 atoms): 11 s on 4 vCPUs (AMD EPYC).", "Our DFT code, r²SCAN+rVV10 single point (28 atoms, 18 k-points, spin-polarised): 24 s on 16 vCPUs (Intel Xeon).", "Our DFT code, r²SCAN+rVV10 single point (28 atoms, 12 k-points): 37 s on 4 vCPUs (Intel Xeon).", "Our DFT code, r²SCAN+rVV10 relaxation, 2 runs (28 atoms): 21 s (60 k-points, 2 steps) and 26 s (18 k-points, 7 steps) on 16 vCPUs (Intel Xeon).", "Our DFT code, r²SCAN+rVV10 single point with band energies, 3 runs (28 atoms, 18 k-points): from 12 s (bands at 14 k-points) to 25 s (bands at 37 k-points) on 16 vCPUs (Intel Xeon), summing to 52 s.", "Our DFT code, r²SCAN+rVV10+SOC single point with band energies, 2 runs (28 atoms, 12 k-points): 42 s (bands at 14 k-points) and 43 s (with a search for the band edges over many further k-points) on 16 vCPUs (Intel Xeon).", "Together these used 59 vCPU-minutes."]}}